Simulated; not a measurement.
{"material": "monolayer SnO on Ni(111)", "family": "contacts to monolayer semiconductors", "design": {"channel": "SnO", "contact": "Ni", "face": null}, "system": "monolayer SnO on Ni(111)", "channel": "SnO", "contact": "Ni", "contact_structure": "fcc", "contact_face": "(111)", "method": "One unstrained sheet on a slab of the contact, relaxed in r²SCAN+rVV10 by our DFT code, with 0.1 eV of Gaussian smearing, from a structure that the learned potential PET-MAD had chosen and relaxed. The free sheet's HSE06 band edges, with spin–orbit shifts from r²SCAN in VASP, are placed by the electrostatic potential at the sheet's innermost atoms. The values are the cells' weighted mean.", "check_against_measurements": {"summary": "Against published spectra of 18 monolayers on clean conductors (such as those of Bruix et al.), hole barriers were 0.20 eV off (root mean square, and 0.64 at worst), and the change from one channel to another 0.13 eV off, while three monolayer transistors' electron barriers (Xing et al. and Liu et al.) were 0.16 to 0.63 eV under the calculated ones. The change from one contact to another is much less sure: in those spectra it was 0.23 eV off, no better than predicting no change (0.20), and in devices, mostly of thicker flakes that were calculated as one sheet, it was 0.34 eV off against 0.42, a gain that rests on one laboratory's series, with only 5 of 14 large calculated changes measured at half their size or more. One more measured contact gave no result, as its relaxation didn't settle. A later comparison, with one spectrum each of MoSSe, WSSe, PtTe₂, phosphorene, arsenene and PbI₂ (such as that of Sakano et al.), was worse: their hole barriers were 0.38 eV off (0.73 for phosphorene), and a change of channel 0.41 eV, against 0.73 for predicting none. Beyond those, only the dichalcogenides of Mo and W, PtSe₂, InSe and GaSe were compared. The other properties, the metallic compounds and most of the other contacts weren't.", "properties": {"electron barrier": {"bar": "missed, with an error of 0.23 eV in a change of contact in spectra, against 0.20 for predicting no change, though it met the bar in devices and, over all the spectra, for a change of channel", "least_change_taken_as_resolved": "0.45 eV"}, "hole barrier": {"bar": "missed, with an error of 0.23 eV in a change of contact in spectra, against 0.20 for predicting no change, though it met the bar in devices and, over all the spectra, for a change of channel", "least_change_taken_as_resolved": "0.45 eV"}}, "failed": {"a barrier's change between two contacts, against spectra": "an error in a change of 0.23 eV, against a bar of 0.40 and 0.20 for predicting no change, though it beat that against devices"}}, "limits": "This is an ideal, clean and static contact to an undoped sheet, unlike a metal that is evaporated straight onto one. The free sheet's edges are moved rigidly, which leaves out the contact's screening of the gap and the mixing of their states. Barriers read from transistors can be far lower. Only pure Fe, Co and Ni have spin, and no charge density wave is looked for, though a contact's free top layer can relax into one. The sheet can shift one thin slab's work function by up to about 0.3 eV.", "caution": "Some of these results are doubtful; see the notes after them.", "definitions": "The electron barrier is the sheet's conduction edge less the Fermi level, and the hole barrier the Fermi level less its valence edge. The spacing is between the two facing planes of atoms. The work of separation parts the two without letting either relax.", "free_sheet": {"structure": "litharge type", "lattice_A": [3.755, 3.755], "ionisation_energy_eV": 6.131, "electron_affinity_eV": 2.143}, "values": {"electron_barrier_eV": 1.676, "hole_barrier_eV": 2.313, "work_function_of_slab_underside_eV": 5.023, "vacuum_level_change_on_adding_sheet_eV": -1.125, "rigid_work_of_separation_J_per_m2": 1.788, "spacing_between_outer_planes_A": 2.206}, "cells": [{"contact_thickness": "5 planes", "contact_strains": [0.0089, -0.0232], "area_A2": 112.79, "weight": 0.5, "values": {"electron_barrier_eV": 1.678, "hole_barrier_eV": 2.31, "work_function_of_slab_underside_eV": 5.022, "vacuum_level_change_on_adding_sheet_eV": -1.121, "rigid_work_of_separation_J_per_m2": 1.757, "spacing_between_outer_planes_A": 2.207}, "largest_force_eV_per_A": 0.005, "structure_from_learned_potential": {"cell_A": [[3.755, 7.51, 0.0], [-11.265, 7.51, 0.0], [0.0, 0.0, 26.564]], "symbols": ["Sn", "Sn", "O", "O", "Sn", "Sn", "O", "O", "Sn", "Sn", "O", "O", "Sn", "Sn", "O", "O", "Sn", "Sn", "O", "O", "Sn", "Sn", "O", "O", "Sn", "Sn", "O", "O", "Sn", "Sn", "O", "O", "Ni", "Ni", "Ni", "Ni", "Ni", "Ni", "Ni", "Ni", "Ni", "Ni", "Ni", "Ni", "Ni", "Ni", "Ni", "Ni", "Ni", "Ni", "Ni", "Ni", "Ni", "Ni", "Ni", "Ni", "Ni", "Ni", "Ni", "Ni", "Ni", "Ni", "Ni", "Ni", "Ni", "Ni", "Ni", "Ni", "Ni", "Ni", "Ni", "Ni", "Ni", "Ni", "Ni", "Ni", "Ni", "Ni", "Ni", "Ni", "Ni", "Ni", "Ni", "Ni", "Ni", "Ni", "Ni", "Ni", "Ni", "Ni", "Ni", "Ni", "Ni", "Ni", "Ni", "Ni", "Ni", "Ni", "Ni", "Ni", "Ni", "Ni", "Ni", "Ni", "Ni", "Ni", "Ni", "Ni", "Ni", "Ni", "Ni", "Ni", "Ni", "Ni", "Ni", "Ni", "Ni", "Ni", "Ni", "Ni", "Ni", "Ni", "Ni", "Ni", "Ni", "Ni", "Ni", "Ni", "Ni", "Ni", "Ni", "Ni", "Ni", "Ni", "Ni", "Ni", "Ni", "Ni", "Ni", "Ni", "Ni", "Ni"], "positions_A": [[-7.443, 7.576, 19.47], [-5.601, 9.503, 17.169], [-7.439, 9.499, 18.343], [-5.569, 7.612, 18.292], [-7.388, 11.351, 19.564], [-5.545, 13.174, 17.162], [-7.378, 13.215, 18.359], [-5.538, 11.332, 18.351], [-3.628, 3.889, 19.454], [-1.674, 5.781, 17.154], [-3.639, 5.763, 18.261], [-1.733, 3.918, 18.297], [-3.654, 7.613, 19.458], [-1.788, 9.492, 17.132], [-3.652, 9.48, 18.278], [-1.729, 7.638, 18.314], [-3.623, 11.344, 19.484], [-1.76, 13.242, 17.13], [-3.67, 13.21, 18.291], [-1.758, 11.365, 18.285], [0.135, 0.126, 19.485], [1.967, 2.056, 17.181], [0.123, 2.035, 18.336], [1.962, 0.103, 18.258], [0.101, 3.902, 19.532], [2.055, 5.696, 17.198], [0.163, 5.768, 18.322], [1.998, 3.88, 18.391], [0.175, 7.671, 19.469], [2.031, 9.551, 17.136], [0.161, 9.524, 18.272], [2.052, 7.633, 18.27], [0.033, -0.009, 14.988], [-0.127, 2.378, 15.036], [-2.353, 3.414, 15.008], [-4.587, 4.422, 15.004], [-6.822, 5.452, 14.992], [-9.004, 6.501, 14.929], [1.911, 3.752, 15.09], [-0.317, 4.772, 15.018], [-2.571, 5.79, 14.93], [-4.745, 6.83, 14.98], [-6.948, 7.848, 15.0], [-9.176, 8.848, 14.916], [1.722, 6.147, 14.907], [-0.494, 7.153, 15.018], [-2.69, 8.178, 15.008], [-4.878, 9.204, 14.919], [-7.133, 10.228, 15.04], [1.562, 8.502, 14.956], [-0.615, 9.549, 14.965], [-2.867, 10.58, 15.002], [-5.099, 11.594, 15.048], [-7.31, 12.632, 15.056], [-8.136, 13.768, 12.981], [-0.796, 1.138, 12.981], [-3.015, 2.162, 12.981], [-1.479, 10.696, 12.981], [-3.698, 11.72, 12.981], [-5.917, 12.744, 12.981], [-10.013, 10.013, 12.981], [-0.967, 3.527, 12.981], [-3.186, 4.551, 12.981], [-5.405, 5.575, 12.981], [-7.624, 6.6, 12.981], [-9.842, 7.624, 12.981], [1.081, 4.893, 12.981], [-1.138, 5.917, 12.981], [-3.357, 6.941, 12.981], [-5.575, 7.965, 12.981], [-7.794, 8.989, 12.981], [0.91, 7.282, 12.981], [-1.308, 8.306, 12.981], [-3.527, 9.33, 12.981], [-5.746, 10.354, 12.981], [-7.965, 11.378, 12.981], [2.503, 5.006, 10.975], [2.333, 7.396, 10.975], [0.114, 8.42, 10.975], [-2.105, 9.444, 10.975], [-4.324, 10.468, 10.975], [-6.543, 11.492, 10.975], [-10.639, 8.761, 10.975], [-1.593, 2.276, 10.975], [-3.812, 3.3, 10.975], [-6.031, 4.324, 10.975], [-4.494, 12.858, 10.975], [-6.713, 13.882, 10.975], [0.455, 3.641, 10.975], [-1.764, 4.665, 10.975], [-3.982, 5.689, 10.975], [-6.201, 6.713, 10.975], [-8.42, 7.737, 10.975], [0.284, 6.031, 10.975], [-1.934, 7.055, 10.975], [-4.153, 8.079, 10.975], [-6.372, 9.103, 10.975], [-8.591, 10.127, 10.975], [1.877, 3.755, 8.981], [1.707, 6.144, 8.981], [-0.512, 7.168, 8.981], [-2.731, 8.192, 8.981], [-4.95, 9.216, 8.981], [-7.168, 10.241, 8.981], [0.0, 0.0, 8.981], [1.536, 8.534, 8.981], [-0.683, 9.558, 8.981], [-2.902, 10.582, 8.981], [-5.12, 11.606, 8.981], [-7.339, 12.63, 8.981], [-0.171, 2.39, 8.981], [-2.39, 3.414, 8.981], [-4.608, 4.438, 8.981], [-6.827, 5.462, 8.981], [-9.046, 6.486, 8.981], [-0.341, 4.779, 8.981], [-2.56, 5.803, 8.981], [-4.779, 6.827, 8.981], [-6.998, 7.851, 8.981], [-9.216, 8.875, 8.981], [-10.013, 10.013, 7.0], [1.081, 4.893, 7.0], [-1.138, 5.917, 7.0], [-3.357, 6.941, 7.0], [-5.575, 7.965, 7.0], [-7.794, 8.989, 7.0], [-8.136, 13.768, 7.0], [0.91, 7.282, 7.0], [-1.308, 8.306, 7.0], [-3.527, 9.33, 7.0], [-5.746, 10.354, 7.0], [-7.965, 11.378, 7.0], [-0.796, 1.138, 7.0], [-3.015, 2.162, 7.0], [-1.479, 10.696, 7.0], [-3.698, 11.72, 7.0], [-5.917, 12.744, 7.0], [-0.967, 3.527, 7.0], [-3.186, 4.551, 7.0], [-5.405, 5.575, 7.0], [-7.624, 6.6, 7.0], [-9.842, 7.624, 7.0]]}, "structure_after_dft": {"cell_A": [[3.755, 7.51, 0.0], [-11.265, 7.51, 0.0], [0.0, 0.0, 26.564]], "symbols": ["Sn", "Sn", "O", "O", "Sn", "Sn", "O", "O", "Sn", "Sn", "O", "O", "Sn", "Sn", "O", "O", "Sn", "Sn", "O", "O", "Sn", "Sn", "O", "O", "Sn", "Sn", "O", "O", "Sn", "Sn", "O", "O", "Ni", "Ni", "Ni", "Ni", "Ni", "Ni", "Ni", "Ni", "Ni", "Ni", "Ni", "Ni", "Ni", "Ni", "Ni", "Ni", "Ni", "Ni", "Ni", "Ni", "Ni", "Ni", "Ni", "Ni", "Ni", "Ni", "Ni", "Ni", "Ni", "Ni", "Ni", "Ni", "Ni", "Ni", "Ni", "Ni", "Ni", "Ni", "Ni", "Ni", "Ni", "Ni", "Ni", "Ni", "Ni", "Ni", "Ni", "Ni", "Ni", "Ni", "Ni", "Ni", "Ni", "Ni", "Ni", "Ni", "Ni", "Ni", "Ni", "Ni", "Ni", "Ni", "Ni", "Ni", "Ni", "Ni", "Ni", "Ni", "Ni", "Ni", "Ni", "Ni", "Ni", "Ni", "Ni", "Ni", "Ni", "Ni", "Ni", "Ni", "Ni", "Ni", "Ni", "Ni", "Ni", "Ni", "Ni", "Ni", "Ni", "Ni", "Ni", "Ni", "Ni", "Ni", "Ni", "Ni", "Ni", "Ni", "Ni", "Ni", "Ni", "Ni", "Ni", "Ni", "Ni", "Ni", "Ni", "Ni", "Ni", "Ni"], "positions_A": [[-7.423, 7.603, 19.512], [-5.569, 9.522, 17.211], [-7.421, 9.521, 18.374], [-5.554, 7.633, 18.341], [-7.378, 11.362, 19.593], [-5.516, 13.192, 17.198], [-7.366, 13.216, 18.391], [-5.51, 11.348, 18.403], [-3.642, 3.878, 19.504], [-1.7, 5.762, 17.191], [-3.651, 5.76, 18.335], [-1.757, 3.901, 18.354], [-3.653, 7.616, 19.509], [-1.787, 9.484, 17.169], [-3.637, 9.488, 18.346], [-1.741, 7.623, 18.361], [-3.605, 11.358, 19.53], [-1.75, 13.249, 17.161], [-3.645, 13.231, 18.355], [-1.753, 11.363, 18.326], [0.136, 0.119, 19.529], [1.963, 2.06, 17.218], [0.11, 2.026, 18.386], [1.976, 0.116, 18.33], [0.086, 3.892, 19.572], [2.042, 5.695, 17.236], [0.138, 5.751, 18.368], [1.991, 3.881, 18.447], [0.154, 7.649, 19.518], [2.009, 9.532, 17.175], [0.146, 9.503, 18.342], [2.041, 7.611, 18.345], [0.028, -0.004, 14.971], [-0.142, 2.385, 15.034], [-2.36, 3.411, 15.007], [-4.588, 4.432, 14.994], [-6.814, 5.456, 14.993], [-9.015, 6.495, 14.938], [1.908, 3.752, 15.075], [-0.321, 4.778, 15.006], [-2.558, 5.797, 14.938], [-4.749, 6.828, 14.98], [-6.968, 7.849, 14.981], [-9.192, 8.862, 14.932], [1.723, 6.145, 14.925], [-0.492, 7.159, 14.997], [-2.703, 8.187, 15.004], [-4.91, 9.209, 14.932], [-7.138, 10.234, 15.022], [1.554, 8.516, 14.965], [-0.64, 9.554, 14.973], [-2.873, 10.578, 14.993], [-5.098, 11.601, 15.04], [-7.313, 12.632, 15.034], [-8.136, 13.768, 12.981], [-0.796, 1.138, 12.981], [-3.015, 2.162, 12.981], [-1.479, 10.696, 12.981], [-3.698, 11.72, 12.981], [-5.917, 12.744, 12.981], [-10.013, 10.013, 12.981], [-0.967, 3.527, 12.981], [-3.186, 4.551, 12.981], [-5.405, 5.575, 12.981], [-7.624, 6.6, 12.981], [-9.842, 7.624, 12.981], [1.081, 4.893, 12.981], [-1.138, 5.917, 12.981], [-3.357, 6.941, 12.981], [-5.575, 7.965, 12.981], [-7.794, 8.989, 12.981], [0.91, 7.282, 12.981], [-1.308, 8.306, 12.981], [-3.527, 9.33, 12.981], [-5.746, 10.354, 12.981], [-7.965, 11.378, 12.981], [2.503, 5.006, 10.969], [2.333, 7.396, 10.969], [0.114, 8.42, 10.969], [-2.105, 9.444, 10.969], [-4.324, 10.468, 10.969], [-6.543, 11.492, 10.969], [-10.639, 8.761, 10.969], [-1.593, 2.276, 10.969], [-3.812, 3.3, 10.969], [-6.031, 4.324, 10.969], [-4.494, 12.858, 10.969], [-6.713, 13.882, 10.969], [0.455, 3.641, 10.969], [-1.764, 4.665, 10.969], [-3.982, 5.689, 10.969], [-6.201, 6.713, 10.969], [-8.42, 7.737, 10.969], [0.284, 6.031, 10.969], [-1.934, 7.055, 10.969], [-4.153, 8.079, 10.969], [-6.372, 9.103, 10.969], [-8.591, 10.127, 10.969], [1.877, 3.755, 8.964], [1.707, 6.144, 8.964], [-0.512, 7.168, 8.964], [-2.731, 8.192, 8.964], [-4.95, 9.216, 8.964], [-7.168, 10.241, 8.964], [0.0, 0.0, 8.964], [1.536, 8.534, 8.964], [-0.683, 9.558, 8.964], [-2.902, 10.582, 8.964], [-5.12, 11.606, 8.964], [-7.339, 12.63, 8.964], [-0.171, 2.39, 8.964], [-2.39, 3.414, 8.964], [-4.608, 4.438, 8.964], [-6.827, 5.462, 8.964], [-9.046, 6.486, 8.964], [-0.341, 4.779, 8.964], [-2.56, 5.803, 8.964], [-4.779, 6.827, 8.964], [-6.998, 7.851, 8.964], [-9.216, 8.875, 8.964], [-10.013, 10.013, 6.972], [1.081, 4.893, 6.972], [-1.138, 5.917, 6.972], [-3.357, 6.941, 6.972], [-5.575, 7.965, 6.972], [-7.794, 8.989, 6.972], [-8.136, 13.768, 6.972], [0.91, 7.282, 6.972], [-1.308, 8.306, 6.972], [-3.527, 9.33, 6.972], [-5.746, 10.354, 6.972], [-7.965, 11.378, 6.972], [-0.796, 1.138, 6.972], [-3.015, 2.162, 6.972], [-1.479, 10.696, 6.972], [-3.698, 11.72, 6.972], [-5.917, 12.744, 6.972], [-0.967, 3.527, 6.972], [-3.186, 4.551, 6.972], [-5.405, 5.575, 6.972], [-7.624, 6.6, 6.972], [-9.842, 7.624, 6.972]]}}, {"contact_thickness": "6 planes", "contact_strains": [0.0089, -0.0232], "area_A2": 112.79, "weight": 0.5, "values": {"electron_barrier_eV": 1.674, "hole_barrier_eV": 2.315, "work_function_of_slab_underside_eV": 5.025, "vacuum_level_change_on_adding_sheet_eV": -1.129, "rigid_work_of_separation_J_per_m2": 1.819, "spacing_between_outer_planes_A": 2.206}, "largest_force_eV_per_A": 0.004, "structure_from_learned_potential": {"cell_A": [[3.755, 7.51, 0.0], [-11.265, 7.51, 0.0], [0.0, 0.0, 28.565]], "symbols": ["Sn", "Sn", "O", "O", "Sn", "Sn", "O", "O", "Sn", "Sn", "O", "O", "Sn", "Sn", "O", "O", "Sn", "Sn", "O", "O", "Sn", "Sn", "O", "O", "Sn", "Sn", "O", "O", "Sn", "Sn", "O", "O", "Ni", "Ni", "Ni", "Ni", "Ni", "Ni", "Ni", "Ni", "Ni", "Ni", "Ni", "Ni", "Ni", "Ni", "Ni", "Ni", "Ni", "Ni", "Ni", "Ni", "Ni", "Ni", "Ni", "Ni", "Ni", "Ni", "Ni", "Ni", "Ni", "Ni", "Ni", "Ni", "Ni", "Ni", "Ni", "Ni", "Ni", "Ni", "Ni", "Ni", "Ni", "Ni", "Ni", "Ni", "Ni", "Ni", "Ni", "Ni", "Ni", "Ni", "Ni", "Ni", "Ni", "Ni", "Ni", "Ni", "Ni", "Ni", "Ni", "Ni", "Ni", "Ni", "Ni", "Ni", "Ni", "Ni", "Ni", "Ni", "Ni", "Ni", "Ni", "Ni", "Ni", "Ni", "Ni", "Ni", "Ni", "Ni", "Ni", "Ni", "Ni", "Ni", "Ni", "Ni", "Ni", "Ni", "Ni", "Ni", "Ni", "Ni", "Ni", "Ni", "Ni", "Ni", "Ni", "Ni", "Ni", "Ni", "Ni", "Ni", "Ni", "Ni", "Ni", "Ni", "Ni", "Ni", "Ni", "Ni", "Ni", "Ni", "Ni", "Ni", "Ni", "Ni", "Ni", "Ni", "Ni", "Ni", "Ni", "Ni", "Ni", "Ni", "Ni", "Ni", "Ni", "Ni", "Ni", "Ni", "Ni", "Ni", "Ni", "Ni"], "positions_A": [[-15.94, 18.233, 21.536], [-13.985, 20.026, 19.2], [-15.879, 20.097, 20.325], [-14.041, 18.211, 20.396], [-15.866, 22.0, 21.473], [-14.01, 23.882, 19.14], [-15.88, 23.853, 20.277], [-13.987, 21.961, 20.274], [-12.217, 14.397, 21.473], [-10.376, 16.321, 19.171], [-12.213, 16.318, 20.344], [-10.343, 14.432, 20.297], [-12.16, 18.171, 21.565], [-10.318, 19.995, 19.164], [-12.151, 20.036, 20.361], [-10.311, 18.151, 20.35], [-12.15, 21.965, 21.488], [-10.318, 23.896, 19.185], [-12.163, 23.875, 20.338], [-10.321, 21.943, 20.262], [-8.406, 10.709, 21.458], [-6.451, 12.6, 19.157], [-8.415, 12.583, 20.265], [-6.511, 10.738, 20.302], [-8.429, 14.433, 21.463], [-6.564, 16.31, 19.136], [-8.427, 16.299, 20.281], [-6.504, 14.458, 20.319], [-8.398, 18.162, 21.485], [-6.535, 20.063, 19.132], [-8.442, 20.031, 20.293], [-6.534, 18.184, 20.286], [0.042, -0.014, 17.01], [-0.135, 2.388, 17.005], [-2.368, 3.401, 17.048], [-4.579, 4.44, 17.058], [-6.812, 5.464, 16.91], [-9.028, 6.47, 17.02], [1.899, 3.739, 17.005], [-0.336, 4.769, 16.995], [-2.518, 5.819, 16.932], [-4.746, 6.819, 16.99], [-6.972, 7.819, 16.959], [-9.148, 8.866, 16.968], [1.74, 6.147, 16.984], [-0.462, 7.165, 17.003], [-2.69, 8.166, 16.919], [-4.906, 9.206, 17.038], [-7.132, 10.242, 17.012], [1.608, 8.521, 16.921], [-0.647, 9.545, 17.041], [-2.868, 10.579, 17.095], [-5.095, 11.599, 17.021], [-7.35, 12.618, 16.934], [-8.136, 13.768, 14.984], [-0.796, 1.138, 14.984], [-3.015, 2.162, 14.984], [-1.479, 10.696, 14.984], [-3.698, 11.72, 14.984], [-5.917, 12.744, 14.984], [-10.013, 10.013, 14.984], [-0.967, 3.527, 14.984], [-3.186, 4.551, 14.984], [-5.405, 5.575, 14.984], [-7.624, 6.6, 14.984], [-9.842, 7.624, 14.984], [1.081, 4.893, 14.984], [-1.138, 5.917, 14.984], [-3.357, 6.941, 14.984], [-5.575, 7.965, 14.984], [-7.794, 8.989, 14.984], [0.91, 7.282, 14.984], [-1.308, 8.306, 14.984], [-3.527, 9.33, 14.984], [-5.746, 10.354, 14.984], [-7.965, 11.378, 14.984], [2.503, 5.006, 12.979], [2.333, 7.396, 12.979], [0.114, 8.42, 12.979], [-2.105, 9.444, 12.979], [-4.324, 10.468, 12.979], [-6.543, 11.492, 12.979], [-10.639, 8.761, 12.979], [-1.593, 2.276, 12.979], [-3.812, 3.3, 12.979], [-6.031, 4.324, 12.979], [-4.494, 12.858, 12.979], [-6.713, 13.882, 12.979], [0.455, 3.641, 12.979], [-1.764, 4.665, 12.979], [-3.982, 5.689, 12.979], [-6.201, 6.713, 12.979], [-8.42, 7.737, 12.979], [0.284, 6.031, 12.979], [-1.934, 7.055, 12.979], [-4.153, 8.079, 12.979], [-6.372, 9.103, 12.979], [-8.591, 10.127, 12.979], [1.877, 3.755, 10.975], [1.707, 6.144, 10.975], [-0.512, 7.168, 10.975], [-2.731, 8.192, 10.975], [-4.95, 9.216, 10.975], [-7.168, 10.241, 10.975], [0.0, 0.0, 10.975], [1.536, 8.534, 10.975], [-0.683, 9.558, 10.975], [-2.902, 10.582, 10.975], [-5.12, 11.606, 10.975], [-7.339, 12.63, 10.975], [-0.171, 2.39, 10.975], [-2.39, 3.414, 10.975], [-4.608, 4.438, 10.975], [-6.827, 5.462, 10.975], [-9.046, 6.486, 10.975], [-0.341, 4.779, 10.975], [-2.56, 5.803, 10.975], [-4.779, 6.827, 10.975], [-6.998, 7.851, 10.975], [-9.216, 8.875, 10.975], [-10.013, 10.013, 8.981], [1.081, 4.893, 8.981], [-1.138, 5.917, 8.981], [-3.357, 6.941, 8.981], [-5.575, 7.965, 8.981], [-7.794, 8.989, 8.981], [-8.136, 13.768, 8.981], [0.91, 7.282, 8.981], [-1.308, 8.306, 8.981], [-3.527, 9.33, 8.981], [-5.746, 10.354, 8.981], [-7.965, 11.378, 8.981], [-0.796, 1.138, 8.981], [-3.015, 2.162, 8.981], [-1.479, 10.696, 8.981], [-3.698, 11.72, 8.981], [-5.917, 12.744, 8.981], [-0.967, 3.527, 8.981], [-3.186, 4.551, 8.981], [-5.405, 5.575, 8.981], [-7.624, 6.6, 8.981], [-9.842, 7.624, 8.981], [-10.639, 8.761, 7.0], [0.455, 3.641, 7.0], [-1.764, 4.665, 7.0], [-3.982, 5.689, 7.0], [-6.201, 6.713, 7.0], [-8.42, 7.737, 7.0], [-8.761, 12.516, 7.0], [0.284, 6.031, 7.0], [-1.934, 7.055, 7.0], [-4.153, 8.079, 7.0], [-6.372, 9.103, 7.0], [-8.591, 10.127, 7.0], [2.333, 7.396, 7.0], [0.114, 8.42, 7.0], [-2.105, 9.444, 7.0], [-4.324, 10.468, 7.0], [-6.543, 11.492, 7.0], [-1.593, 2.276, 7.0], [-3.812, 3.3, 7.0], [-6.031, 4.324, 7.0], [-4.494, 12.858, 7.0], [-6.713, 13.882, 7.0]]}, "structure_after_dft": {"cell_A": [[3.755, 7.51, 0.0], [-11.265, 7.51, 0.0], [0.0, 0.0, 28.565]], "symbols": ["Sn", "Sn", "O", "O", "Sn", "Sn", "O", "O", "Sn", "Sn", "O", "O", "Sn", "Sn", "O", "O", "Sn", "Sn", "O", "O", "Sn", "Sn", "O", "O", "Sn", "Sn", "O", "O", "Sn", "Sn", "O", "O", "Ni", "Ni", "Ni", "Ni", "Ni", "Ni", "Ni", "Ni", "Ni", "Ni", "Ni", "Ni", "Ni", "Ni", "Ni", "Ni", "Ni", "Ni", "Ni", "Ni", "Ni", "Ni", "Ni", "Ni", "Ni", "Ni", "Ni", "Ni", "Ni", "Ni", "Ni", "Ni", "Ni", "Ni", "Ni", "Ni", "Ni", "Ni", "Ni", "Ni", "Ni", "Ni", "Ni", "Ni", "Ni", "Ni", "Ni", "Ni", "Ni", "Ni", "Ni", "Ni", "Ni", "Ni", "Ni", "Ni", "Ni", "Ni", "Ni", "Ni", "Ni", "Ni", "Ni", "Ni", "Ni", "Ni", "Ni", "Ni", "Ni", "Ni", "Ni", "Ni", "Ni", "Ni", "Ni", "Ni", "Ni", "Ni", "Ni", "Ni", "Ni", "Ni", "Ni", "Ni", "Ni", "Ni", "Ni", "Ni", "Ni", "Ni", "Ni", "Ni", "Ni", "Ni", "Ni", "Ni", "Ni", "Ni", "Ni", "Ni", "Ni", "Ni", "Ni", "Ni", "Ni", "Ni", "Ni", "Ni", "Ni", "Ni", "Ni", "Ni", "Ni", "Ni", "Ni", "Ni", "Ni", "Ni", "Ni", "Ni", "Ni", "Ni", "Ni", "Ni", "Ni", "Ni", "Ni", "Ni", "Ni", "Ni", "Ni", "Ni"], "positions_A": [[-15.952, 18.224, 21.58], [-13.995, 20.025, 19.242], [-15.898, 20.084, 20.375], [-14.048, 18.211, 20.453], [-15.882, 21.981, 21.524], [-14.028, 23.864, 19.182], [-15.891, 23.835, 20.347], [-13.996, 21.943, 20.349], [-12.201, 14.419, 21.519], [-10.349, 16.338, 19.218], [-12.2, 16.338, 20.383], [-10.332, 14.45, 20.348], [-12.155, 18.18, 21.601], [-10.296, 20.01, 19.204], [-12.142, 20.035, 20.401], [-10.289, 18.165, 20.409], [-12.149, 21.959, 21.537], [-10.324, 23.899, 19.226], [-12.174, 23.867, 20.397], [-10.311, 21.954, 20.334], [-8.416, 10.7, 21.51], [-6.471, 12.584, 19.197], [-8.425, 12.581, 20.339], [-6.529, 10.724, 20.36], [-8.428, 14.435, 21.515], [-6.562, 16.304, 19.176], [-8.414, 16.306, 20.35], [-6.514, 14.445, 20.37], [-8.383, 18.176, 21.535], [-6.525, 20.068, 19.167], [-8.423, 20.048, 20.359], [-6.529, 18.183, 20.333], [0.029, -0.004, 17.01], [-0.142, 2.386, 17.001], [-2.367, 3.41, 17.045], [-4.581, 4.441, 17.046], [-6.811, 5.464, 16.932], [-9.025, 6.477, 17.007], [1.9, 3.751, 17.002], [-0.327, 4.774, 17.0], [-2.528, 5.814, 16.945], [-4.75, 6.824, 16.982], [-6.979, 7.834, 16.97], [-9.171, 8.874, 16.98], [1.737, 6.147, 16.987], [-0.48, 7.168, 16.992], [-2.705, 8.181, 16.937], [-4.919, 9.213, 17.044], [-7.139, 10.238, 17.014], [1.579, 8.529, 16.938], [-0.651, 9.551, 17.033], [-2.871, 10.58, 17.081], [-5.098, 11.607, 17.015], [-7.336, 12.625, 16.945], [-8.136, 13.768, 14.988], [-0.796, 1.138, 14.988], [-3.015, 2.162, 14.988], [-1.479, 10.696, 14.988], [-3.698, 11.72, 14.988], [-5.917, 12.744, 14.988], [-10.013, 10.013, 14.988], [-0.967, 3.527, 14.988], [-3.186, 4.551, 14.988], [-5.405, 5.575, 14.988], [-7.624, 6.6, 14.988], [-9.842, 7.624, 14.988], [1.081, 4.893, 14.988], [-1.138, 5.917, 14.988], [-3.357, 6.941, 14.988], [-5.575, 7.965, 14.988], [-7.794, 8.989, 14.988], [0.91, 7.282, 14.988], [-1.308, 8.306, 14.988], [-3.527, 9.33, 14.988], [-5.746, 10.354, 14.988], [-7.965, 11.378, 14.988], [2.503, 5.006, 12.979], [2.333, 7.396, 12.979], [0.114, 8.42, 12.979], [-2.105, 9.444, 12.979], [-4.324, 10.468, 12.979], [-6.543, 11.492, 12.979], [-10.639, 8.761, 12.979], [-1.593, 2.276, 12.979], [-3.812, 3.3, 12.979], [-6.031, 4.324, 12.979], [-4.494, 12.858, 12.979], [-6.713, 13.882, 12.979], [0.455, 3.641, 12.979], [-1.764, 4.665, 12.979], [-3.982, 5.689, 12.979], [-6.201, 6.713, 12.979], [-8.42, 7.737, 12.979], [0.284, 6.031, 12.979], [-1.934, 7.055, 12.979], [-4.153, 8.079, 12.979], [-6.372, 9.103, 12.979], [-8.591, 10.127, 12.979], [1.877, 3.755, 10.966], [1.707, 6.144, 10.966], [-0.512, 7.168, 10.966], [-2.731, 8.192, 10.966], [-4.95, 9.216, 10.966], [-7.168, 10.241, 10.966], [0.0, 0.0, 10.966], [1.536, 8.534, 10.966], [-0.683, 9.558, 10.966], [-2.902, 10.582, 10.966], [-5.12, 11.606, 10.966], [-7.339, 12.63, 10.966], [-0.171, 2.39, 10.966], [-2.39, 3.414, 10.966], [-4.608, 4.438, 10.966], [-6.827, 5.462, 10.966], [-9.046, 6.486, 10.966], [-0.341, 4.779, 10.966], [-2.56, 5.803, 10.966], [-4.779, 6.827, 10.966], [-6.998, 7.851, 10.966], [-9.216, 8.875, 10.966], [-10.013, 10.013, 8.958], [1.081, 4.893, 8.958], [-1.138, 5.917, 8.958], [-3.357, 6.941, 8.958], [-5.575, 7.965, 8.958], [-7.794, 8.989, 8.958], [-8.136, 13.768, 8.958], [0.91, 7.282, 8.958], [-1.308, 8.306, 8.958], [-3.527, 9.33, 8.958], [-5.746, 10.354, 8.958], [-7.965, 11.378, 8.958], [-0.796, 1.138, 8.958], [-3.015, 2.162, 8.958], [-1.479, 10.696, 8.958], [-3.698, 11.72, 8.958], [-5.917, 12.744, 8.958], [-0.967, 3.527, 8.958], [-3.186, 4.551, 8.958], [-5.405, 5.575, 8.958], [-7.624, 6.6, 8.958], [-9.842, 7.624, 8.958], [-10.639, 8.761, 6.967], [0.455, 3.641, 6.967], [-1.764, 4.665, 6.967], [-3.982, 5.689, 6.967], [-6.201, 6.713, 6.967], [-8.42, 7.737, 6.967], [-8.761, 12.516, 6.967], [0.284, 6.031, 6.967], [-1.934, 7.055, 6.967], [-4.153, 8.079, 6.967], [-6.372, 9.103, 6.967], [-8.591, 10.127, 6.967], [2.333, 7.396, 6.967], [0.114, 8.42, 6.967], [-2.105, 9.444, 6.967], [-4.324, 10.468, 6.967], [-6.543, 11.492, 6.967], [-1.593, 2.276, 6.967], [-3.812, 3.3, 6.967], [-6.031, 4.324, 6.967], [-4.494, 12.858, 6.967], [-6.713, 13.882, 6.967]]}}], "notes_on_the_results": {"notes": ["the sheet is chemically bound, by over 1 J/m², so mixed states may lie in its gap, and the barriers only say where the free sheet's edges would lie"]}, "run_times": ["starting structure from the learned potential PET-MAD, 2 runs (142 to 164 atoms): 95 to 167 s each on 16 vCPUs (AMD EPYC, Intel Xeon).", "r²SCAN+rVV10 relaxation in our DFT code, 2 runs (142 to 164 atoms): 2,558 to 2,895 s each on 60 vCPUs (AMD EPYC).", "r²SCAN+rVV10 single point in our DFT code, 2 runs (142 to 164 atoms): 2,646 to 15,406 s each on 60 vCPUs (AMD EPYC, Intel Xeon).", "r²SCAN+rVV10 single points on the whole and its two parts in our DFT code, 2 runs (142 to 164 atoms): 3,972 to 4,058 s each on 60 vCPUs (AMD EPYC, Intel Xeon)."]}